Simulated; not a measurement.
{"material": "amorphous Al₅₂Si₃₇Zr₁₁ oxide", "family": "amorphous high-κ oxides", "design": {"base": "Al", "second": "Zr", "second_percent": 11, "third": "Si", "third_percent": 37, "fourth": null, "fourth_percent": 0, "nitrogen": 0}, "nominal_atomic_percent": {"Al": 18.98, "O": 63.5, "Si": 13.5, "Zr": 4.01}, "method": "One cell of this glass, which learned potentials quenched from the melt and DFT then relaxed. One cell's values scatter about the glass's. Springs kept the hot anions from pairing. So fast a quench leaves more disorder than a real glass has, and the composition may really crystallise or unmix. VASP then calculated the cells in r²SCAN+rVV10 at one k-point, without spin. A cell counts as relaxed if no force is over 0.15 eV/Å. A learned potential proposes how the ions follow a strain or a field, and directions in which it slides are pinned. That can leave one cell's modulus a fifth too high. The moduli are Voigt's averages, an upper bound. Neighbours are counted within 1.32 times the cation's usual distance to its three nearest anions, and their means are over the cations. The mean bond length averages each kind of bond's median. The formation energy is from the elements' crystals and molecules, whose runs had their own cutoff and k-meshes, with no correction. The electrons' responses are plain r²SCAN's. The spectrum is of independent electrons on a finer mesh, with the empty bands raised by HSE06's shift. Tauc's line is fitted where α is 30,000 to 200,000 per cm, and no gap is given where it ends well below the cells' lowest transitions. The index is at 633 nm, from ε∞ in a finite field, with that spectrum's dispersion.", "check_against_measurements": {"summary": "Against measurements on dense films and bulk glasses of oxides and oxynitrides, this method's mean error, and its root-mean-square error in a change, were: density 1% low and 5% (45 cases); Young's modulus 18% low and 21% (29 cases); index 1% high and 3% (34 cases); dielectric constant κ 3% low and 37% (76 cases); Tauc gap 13% low and 23% (31 cases, and 1 with no value). Over amorphous materials of all sorts, they were 1% high and 2% for 50 bond lengths, and 1% high and 13% for 53 coordination numbers. No formation energy or thermal conductivity was compared.", "properties": {"density": {"bar": "met", "least_change_taken_as_resolved": "12%"}, "Young's modulus": {"bar": "missed, with an error in a change of 21% (23% among films), against a bar of 11% and 64% for predicting no change", "least_change_taken_as_resolved": "26%"}, "refractive index": {"bar": "missed, with an error in a change of 4.1% among films, against a bar of 3.5% and 19% for predicting no change", "least_change_taken_as_resolved": "7%"}, "dielectric constant κ": {"bar": "missed, with an error in a change of 37% (45% among films), against a bar of 15% and 90% for predicting no change", "least_change_taken_as_resolved": "57%"}, "Tauc gap": {"bar": "missed, with an error in a change of 23%, against a bar of 9% and 39% for predicting no change", "least_change_taken_as_resolved": "26%"}, "mean bond length": {"bar": "missed, with an error in a change of 2.7% among films, against a bar of 2% and 22% for predicting no change", "least_change_taken_as_resolved": "4%"}, "mean coordination number": {"bar": "missed, with an error in a change of 13% (15% among films), against a bar of 10% and 69% for predicting no change", "least_change_taken_as_resolved": "17%"}}}, "atoms_in_the_cell": {"Al": 20, "O": 66, "Si": 14, "Zr": 4}, "density_g_per_cm3": 3.28, "youngs_modulus_gpa": 135.433, "mean_coordination": 4.658, "mean_bond_length_angstrom": 1.812, "formation_energy_ev_per_atom": -3.15, "static_dielectric_constant": 8.965, "refractive_index": 1.693, "tauc_gap_ev": 5.852, "bulk_modulus_gpa": 96.097, "shear_modulus_gpa": 53.526, "electronic_dielectric_constant": 2.819, "hse06_gap_between_levels_at_gamma_ev": 5.765, "failures": [], "structure_from_the_learned_potential": {"cubic_cell_side_angstrom": 10.616, "positions_angstrom": {"Al": [[8.845, 1.655, 2.688], [7.146, 3.952, 1.031], [0.498, 1.877, 4.145], [9.73, 10.17, 8.36], [1.101, 9.084, 6.569], [3.763, 2.279, 5.182], [9.846, 9.338, 3.672], [7.698, 4.317, 3.546], [3.621, 10.326, 9.719], [10.544, 6.12, 4.527], [8.011, 5.438, 6.9], [5.731, 4.908, 9.515], [8.755, 8.654, 6.156], [10.403, 6.75, 7.766], [3.256, 2.941, 9.31], [5.847, 6.564, 2.099], [10.322, 7.236, 1.623], [4.704, 4.933, 6.983], [1.117, 4.613, 10.505], [3.733, 4.235, 1.327]], "O": [[8.865, 6.113, 8.44], [7.374, 5.131, 10.224], [6.495, 1.074, 8.467], [2.832, 9.661, 5.662], [6.328, 5.244, 7.774], [1.104, 8.034, 1.051], [9.569, 1.342, 8.788], [8.191, 9.189, 4.499], [1.849, 2.953, 8.275], [5.261, 9.762, 10.127], [2.669, 5.648, 0.612], [10.523, 9.165, 5.323], [5.208, 1.069, 1.604], [6.474, 3.121, 2.666], [4.198, 3.91, 5.572], [7.558, 10.193, 0.149], [4.376, 5.6, 2.596], [6.381, 8.292, 1.492], [3.297, 7.199, 9.216], [10.241, 2.037, 5.8], [2.954, 7.517, 4.276], [5.563, 10.208, 6.498], [8.157, 10.0, 7.278], [8.578, 3.772, 6.815], [9.945, 9.574, 9.969], [3.785, 3.096, 2.684], [9.871, 8.447, 7.608], [5.396, 3.66, 0.321], [2.265, 9.629, 2.912], [4.738, 9.51, 3.859], [8.489, 2.775, 4.211], [3.555, 1.327, 6.723], [10.308, 7.495, 3.401], [8.789, 3.436, 1.875], [7.489, 7.306, 6.248], [4.993, 1.51, 4.261], [9.361, 9.201, 1.907], [2.495, 3.413, 0.189], [9.516, 1.127, 0.871], [5.0, 6.339, 5.725], [5.151, 6.272, 0.147], [7.721, 2.557, 10.432], [10.341, 3.471, 10.238], [3.045, 5.617, 7.021], [1.032, 5.777, 8.926], [7.149, 5.393, 2.157], [7.471, 1.468, 6.056], [0.446, 2.985, 2.835], [3.409, 9.729, 8.107], [7.522, 0.536, 2.716], [4.361, 4.139, 8.639], [0.787, 10.507, 7.569], [1.459, 5.287, 4.39], [7.127, 7.772, 9.601], [2.006, 1.975, 4.984], [3.641, 8.114, 1.155], [9.871, 6.187, 6.152], [9.472, 5.039, 3.596], [1.472, 7.541, 7.281], [9.163, 6.931, 0.378], [10.138, 0.581, 3.488], [4.067, 1.422, 9.601], [7.207, 5.173, 5.044], [6.323, 7.351, 3.718], [0.26, 5.309, 1.414], [2.386, 10.204, 0.274]], "Si": [[3.966, 10.366, 6.768], [6.886, 0.401, 7.097], [6.47, 6.641, 5.149], [10.171, 4.216, 2.372], [2.274, 9.043, 1.36], [6.536, 8.893, 10.593], [3.236, 9.058, 4.098], [9.355, 2.226, 10.125], [8.17, 6.51, 9.863], [2.341, 6.471, 8.138], [5.137, 2.17, 2.798], [3.62, 6.848, 0.152], [9.184, 10.127, 0.607], [8.643, 2.549, 5.826]], "Zr": [[5.995, 1.35, 10.377], [1.298, 1.731, 6.984], [3.365, 5.584, 4.429], [6.62, 9.534, 3.249]]}}, "structure_relaxed_by_dft": {"cubic_cell_side_angstrom": 10.602, "positions_angstrom": {"Al": [[8.843, 1.656, 2.68], [7.14, 3.946, 1.032], [0.52, 1.855, 4.118], [9.727, 10.161, 8.352], [1.09, 9.072, 6.571], [3.773, 2.268, 5.173], [9.83, 9.33, 3.674], [7.686, 4.307, 3.539], [3.606, 10.314, 9.705], [10.527, 6.107, 4.528], [8.021, 5.429, 6.888], [5.723, 4.903, 9.501], [8.748, 8.65, 6.15], [10.393, 6.741, 7.759], [3.239, 2.942, 9.293], [5.845, 6.562, 2.098], [10.291, 7.255, 1.625], [4.71, 4.928, 6.975], [1.116, 4.616, 10.496], [3.731, 4.229, 1.33]], "O": [[8.86, 6.105, 8.433], [7.365, 5.121, 10.212], [6.464, 1.078, 8.45], [2.818, 9.648, 5.655], [6.332, 5.23, 7.763], [1.106, 8.008, 1.041], [9.543, 1.341, 8.774], [8.173, 9.201, 4.502], [1.843, 2.977, 8.248], [5.245, 9.752, 10.111], [2.664, 5.642, 0.622], [10.498, 9.145, 5.322], [5.194, 1.042, 1.601], [6.462, 3.118, 2.656], [4.208, 3.896, 5.574], [7.555, 10.174, 0.131], [4.377, 5.592, 2.596], [6.372, 8.28, 1.483], [3.286, 7.204, 9.219], [10.236, 2.019, 5.769], [2.926, 7.495, 4.275], [5.56, 10.175, 6.48], [8.151, 9.987, 7.281], [8.581, 3.761, 6.803], [9.956, 9.566, 9.959], [3.781, 3.082, 2.683], [9.872, 8.44, 7.601], [5.39, 3.651, 0.321], [2.229, 9.615, 2.919], [4.71, 9.493, 3.842], [8.474, 2.764, 4.198], [3.557, 1.32, 6.715], [10.291, 7.483, 3.404], [8.77, 3.438, 1.872], [7.493, 7.297, 6.24], [5.012, 1.498, 4.262], [9.359, 9.178, 1.905], [2.49, 3.411, 0.192], [9.507, 1.129, 0.871], [4.997, 6.331, 5.713], [5.145, 6.259, 0.156], [7.71, 2.556, 10.422], [10.33, 3.47, 10.231], [3.059, 5.625, 7.012], [1.033, 5.773, 8.921], [7.14, 5.388, 2.158], [7.461, 1.462, 6.044], [0.437, 2.972, 2.817], [3.402, 9.705, 8.098], [7.516, 0.54, 2.685], [4.35, 4.142, 8.631], [0.787, 10.506, 7.556], [1.446, 5.247, 4.401], [7.103, 7.757, 9.573], [2.022, 1.971, 4.961], [3.638, 8.114, 1.172], [9.854, 6.162, 6.152], [9.454, 5.033, 3.595], [1.474, 7.528, 7.266], [9.134, 6.938, 0.386], [10.128, 0.569, 3.476], [4.047, 1.424, 9.584], [7.197, 5.164, 5.039], [6.323, 7.355, 3.711], [0.254, 5.317, 1.409], [2.375, 10.2, 0.279]], "Si": [[3.959, 10.34, 6.758], [6.875, 0.394, 7.088], [6.466, 6.638, 5.141], [10.156, 4.216, 2.364], [2.26, 9.037, 1.364], [6.521, 8.885, 10.57], [3.212, 9.039, 4.097], [9.343, 2.224, 10.114], [8.154, 6.503, 9.849], [2.345, 6.47, 8.131], [5.135, 2.152, 2.792], [3.614, 6.845, 0.167], [9.175, 10.112, 0.604], [8.642, 2.536, 5.812]], "Zr": [[5.979, 1.364, 10.361], [1.305, 1.74, 6.964], [3.355, 5.566, 4.432], [6.601, 9.535, 3.248]]}}, "run_times": ["melt and quench on the learned potential PET-MAD-S 1.6 (with VASP's single points, to correct its pressure), 6 runs (96 to 104 atoms): 5,818 to 6,575 s each on 4 vCPUs (AMD EPYC).", "r²SCAN+rVV10 relaxation in VASP, 6 runs (96 to 104 atoms): 252 to 437 s each on 16 vCPUs (AMD EPYC, Intel Xeon).", "r²SCAN response to a field in VASP, 4 runs (96 to 104 atoms): 1,052 to 1,850 s each on 16 vCPUs (AMD EPYC).", "r²SCAN+rVV10 force constants in VASP, 4 runs (96 to 104 atoms): 416 to 2,084 s each on 16 vCPUs (AMD EPYC).", "r²SCAN+rVV10 elastic constants in VASP, 6 runs (96 to 104 atoms): 586 to 3,967 s each on 16 vCPUs (AMD EPYC).", "HSE06 levels in VASP, 4 runs (96 to 104 atoms): 127 to 161 s each on 16 vCPUs (AMD EPYC).", "r²SCAN optical spectrum in VASP, 4 runs (96 to 104 atoms): 405 to 668 s each on 16 vCPUs (AMD EPYC)."]}